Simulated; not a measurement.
{"series": "Permittivity and gap: perovskite SrHfO₃, as a (hkl) film at 0% biaxial strain", "what_changes": "the film's plane", "about": "These values are gathered from the members' own records, and the series may have further members that aren't given here. A pair of members is compared in the methods that have both. The methods disagree on it if two put it in opposite orders, each by more than any stated margin, and it's otherwise too close to tell if one is within that margin. Signs are counted likewise. A percentage is null where the mean size is within the margin. Agreement between methods doesn't show that they're right.", "quantities": [{"quantity": "1000 over the static permittivity normal to the film", "methods_and_checks": ["DFT in VASP at 0 K, in small ordered cells, from structures that the learned potential PET-MAD proposed. Each functional has its own relaxations. A ferroelectric cell's permittivity is that of one frozen domain. So a dopant or strain that makes it more polar can lower it here, and yet raise it at room temperature, by bringing the Curie point nearer. No such permittivity has a check against measurements. Of the checks against measurements that bear on such cells, r²SCAN+rVV10 passed 2 and missed 1, as the members' records say."], "members": [{"member": "(001)", "r²SCAN+rVV10": 36.8, "PBEsol": 34.1, "LDA": 36.7}, {"member": "(110)", "r²SCAN+rVV10": 36.0, "PBEsol": 32.6, "LDA": 34.9}, {"member": "(111)", "r²SCAN+rVV10": 34.5, "PBEsol": 31.8, "LDA": 34.4}], "agreement": {"margin": 0.5, "all methods": {"on_each_member's_sign": {"agree": 3, "disagree": 0}, "on_each_pair's_order": {"agree": 2, "disagree": 0, "too_close_to_tell": 1}}, "PBEsol against r²SCAN+rVV10": {"on_each_member's_sign": {"agree": 3, "disagree": 0}, "on_each_pair's_order": {"agree": 3, "disagree": 0}, "mean_difference": -2.93, "mean_absolute_difference_as_percent_of_the_mean_size": 8.2, "mean_absolute_difference_in_changes_between_members_as_percent_of_their_mean_size": 30.4}, "LDA against r²SCAN+rVV10": {"on_each_member's_sign": {"agree": 3, "disagree": 0}, "on_each_pair's_order": {"agree": 2, "disagree": 0, "too_close_to_tell": 1}, "mean_difference": -0.433, "mean_absolute_difference_as_percent_of_the_mean_size": 1.2, "mean_absolute_difference_in_changes_between_members_as_percent_of_their_mean_size": 43.5}}}, {"quantity": "1000 over the mean static permittivity", "methods_and_checks": ["DFT in VASP at 0 K, in small ordered cells, from structures that the learned potential PET-MAD proposed. Each functional has its own relaxations. A ferroelectric cell's permittivity is that of one frozen domain. So a dopant or strain that makes it more polar can lower it here, and yet raise it at room temperature, by bringing the Curie point nearer. No such permittivity has a check against measurements. Of the checks against measurements that bear on such cells, r²SCAN+rVV10 passed 2 and missed 1, as the members' records say."], "members": [{"member": "(001)", "r²SCAN+rVV10": 36.2, "PBEsol": 33.2, "LDA": 35.5}, {"member": "(110)", "r²SCAN+rVV10": 36.3, "PBEsol": 33.1, "LDA": 35.6}, {"member": "(111)", "r²SCAN+rVV10": 36.1, "PBEsol": 33.0, "LDA": 35.5}], "agreement": {"margin": 0.5, "all methods": {"on_each_member's_sign": {"agree": 3, "disagree": 0}, "on_each_pair's_order": {"agree": 0, "disagree": 0, "too_close_to_tell": 3}}, "PBEsol against r²SCAN+rVV10": {"on_each_member's_sign": {"agree": 3, "disagree": 0}, "on_each_pair's_order": {"agree": 0, "disagree": 0, "too_close_to_tell": 3}, "mean_difference": -3.1, "mean_absolute_difference_as_percent_of_the_mean_size": 8.6, "mean_absolute_difference_in_changes_between_members_as_percent_of_their_mean_size": null}, "LDA against r²SCAN+rVV10": {"on_each_member's_sign": {"agree": 3, "disagree": 0}, "on_each_pair's_order": {"agree": 0, "disagree": 0, "too_close_to_tell": 3}, "mean_difference": -0.667, "mean_absolute_difference_as_percent_of_the_mean_size": 1.8, "mean_absolute_difference_in_changes_between_members_as_percent_of_their_mean_size": null}}}, {"quantity": "the permittivity between fields of ±1 MV/cm normal to the film", "methods_and_checks": ["DFT in VASP at 0 K, in small ordered cells, from structures that the learned potential PET-MAD proposed. Each functional has its own relaxations. For such cells it has no check against measurements."], "members": [{"member": "(001)", "r²SCAN+rVV10": 27.3, "PBEsol": 29.3, "LDA": 27.3}, {"member": "(110)", "r²SCAN+rVV10": 27.8, "PBEsol": 30.7, "LDA": 28.6}, {"member": "(111)", "r²SCAN+rVV10": 29.1, "PBEsol": 31.4, "LDA": 29.2}], "agreement": {"margin": 0.9, "all methods": {"on_each_member's_sign": {"agree": 3, "disagree": 0}, "on_each_pair's_order": {"agree": 1, "disagree": 0, "too_close_to_tell": 2}}, "PBEsol against r²SCAN+rVV10": {"on_each_member's_sign": {"agree": 3, "disagree": 0}, "on_each_pair's_order": {"agree": 1, "disagree": 0, "too_close_to_tell": 2}, "mean_difference": 2.4, "mean_absolute_difference_as_percent_of_the_mean_size": 8.6, "mean_absolute_difference_in_changes_between_members_as_percent_of_their_mean_size": 50.0}, "LDA against r²SCAN+rVV10": {"on_each_member's_sign": {"agree": 3, "disagree": 0}, "on_each_pair's_order": {"agree": 1, "disagree": 0, "too_close_to_tell": 2}, "mean_difference": 0.3, "mean_absolute_difference_as_percent_of_the_mean_size": 1.1, "mean_absolute_difference_in_changes_between_members_as_percent_of_their_mean_size": 44.4}}}, {"quantity": "the gap, in eV", "methods_and_checks": ["DFT in VASP at 0 K, in small ordered cells, from structures that the learned potential PET-MAD proposed. Each functional has its own relaxations, but for the hybrids and any G₀W₀, which are on the r²SCAN+rVV10 structures. Of the checks against measurements that bear on such cells, HSE06 passed 1 and missed none, as the members' records say."], "members": [{"member": "(001)", "r²SCAN+rVV10": 4.77, "PBEsol": 4.18, "LDA": 4.13, "HSE06": 5.85, "dielectric-dependent hybrid": 6.38}, {"member": "(110)", "r²SCAN+rVV10": 4.77, "PBEsol": 4.17, "LDA": 4.12, "HSE06": 5.85, "dielectric-dependent hybrid": 6.38}, {"member": "(111)", "r²SCAN+rVV10": 4.77, "PBEsol": 4.17, "LDA": 4.13, "HSE06": 5.86, "dielectric-dependent hybrid": 6.38}], "agreement": {"margin": 0.02, "all methods": {"on_each_member's_sign": {"agree": 3, "disagree": 0}, "on_each_pair's_order": {"agree": 0, "disagree": 0, "too_close_to_tell": 3}}, "PBEsol against r²SCAN+rVV10": {"on_each_member's_sign": {"agree": 3, "disagree": 0}, "on_each_pair's_order": {"agree": 0, "disagree": 0, "too_close_to_tell": 3}, "mean_difference": -0.597, "mean_absolute_difference_as_percent_of_the_mean_size": 12.5, "mean_absolute_difference_in_changes_between_members_as_percent_of_their_mean_size": null}, "LDA against r²SCAN+rVV10": {"on_each_member's_sign": {"agree": 3, "disagree": 0}, "on_each_pair's_order": {"agree": 0, "disagree": 0, "too_close_to_tell": 3}, "mean_difference": -0.643, "mean_absolute_difference_as_percent_of_the_mean_size": 13.5, "mean_absolute_difference_in_changes_between_members_as_percent_of_their_mean_size": null}, "HSE06 against r²SCAN+rVV10": {"on_each_member's_sign": {"agree": 3, "disagree": 0}, "on_each_pair's_order": {"agree": 0, "disagree": 0, "too_close_to_tell": 3}, "mean_difference": 1.08, "mean_absolute_difference_as_percent_of_the_mean_size": 22.7, "mean_absolute_difference_in_changes_between_members_as_percent_of_their_mean_size": null}, "dielectric-dependent hybrid against r²SCAN+rVV10": {"on_each_member's_sign": {"agree": 3, "disagree": 0}, "on_each_pair's_order": {"agree": 0, "disagree": 0, "too_close_to_tell": 3}, "mean_difference": 1.61, "mean_absolute_difference_as_percent_of_the_mean_size": 33.8, "mean_absolute_difference_in_changes_between_members_as_percent_of_their_mean_size": null}}}]}